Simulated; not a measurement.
{"formula": "LuAuSi", "space_group": "P-6m2", "property": "Seebeck coefficient against doping and temperature", "of": {"carriers": "holes"}, "method": {"name": "Boltzmann equation at a constant relaxation time, on HSE06's bands with spin–orbit coupling, as our own script fitted them to its levels and r²SCAN's", "program": "The DFT code and BoltzTraP2 26.3.1", "known_error": "In our tests on five undoped semimetals at 300 K, it had the wrong sign in two, and missed the measured coefficients by 8 to 79 μV/K, while it gave another, Fe₂VAl, a false gap of about 1 eV. In later tests with the DFT code on ScAs and WSi₂, whose bands overlap by over 1 eV, it had the right signs, and missed their small coefficients by up to 7 μV/K. Our only test on a doped crystal whose bands overlap by over 0.1 eV in r²SCAN was Cu₃SbSe₄, which is really a semiconductor, and there it missed measured coefficients by up to 370 μV/K."}, "notes": ["Each mass is that of one parabolic band with as many holes and the same conductivity or Seebeck coefficient. Those are of the holes alone, and count the undoped crystal's own among them. The Seebeck mass is null where no such band was found.", "The values without an axis are for grains of all orientations side by side.", "While one sign of carrier conducts, the coefficient depends on how the relaxation time changes with energy, and not on its length. The second set of values has scattering in proportion to the density of states, which in doped crystals missed measurements by more, nearly always falling short, and sometimes had the wrong sign. Among undoped semimetals it had the measured sign in CoSi, NbP, NbAs, TaAs and ScAs, but on r²SCAN's bands not in Fe₂VAl.", "Doping only moves the Fermi level in the static crystal's bands, which is crude at 10²¹ per cm³. Phonon drag and polarons are left out, and whether the crystal can be so doped or so heated isn't calculated."], "caution": "Some of these results are doubtful; see the notes after them.", "values": {"net_doping_per_cm3": [1e+18, 1e+19, 1e+20, 1e+21], "seebeck_coefficient_microvolt_per_K": {"300 K": [-9, -9, -6, 0], "600 K": [-15, -15, -12, 6], "900 K": [-21, -20, -18, 13]}, "seebeck_coefficient_with_scattering_by_density_of_states_microvolt_per_K": {"300 K": [52, 52, 50, -33], "600 K": [66, 66, 61, -34], "900 K": [62, 62, 56, -24]}, "seebeck_coefficient_by_axis_microvolt_per_K": {"a": {"300 K": [0, 0, 1, -2], "600 K": [0, 0, 1, 2], "900 K": [-2, -1, 0, 11]}, "c": {"300 K": [-39, -38, -34, 13], "600 K": [-66, -66, -62, 24], "900 K": [-84, -83, -80, 27]}}, "conductivity_over_relaxation_time_1e18_per_ohm_m_s": {"300 K": [85, 85, 83, 80], "600 K": [87, 87, 85, 82], "900 K": [89, 89, 88, 85]}, "conductivity_over_relaxation_time_by_axis_1e18_per_ohm_m_s": {"a": {"300 K": [98, 98, 98, 100], "600 K": [100, 100, 100, 100], "900 K": [100, 100, 100, 110]}, "c": {"300 K": [59, 58, 53, 36], "600 K": [60, 60, 55, 38], "900 K": [61, 61, 57, 42]}}, "undoped_seebeck_coefficient_microvolt_per_K": {"300 K": -9, "600 K": -15, "900 K": -21}, "undoped_seebeck_coefficient_with_scattering_by_density_of_states_microvolt_per_K": {"300 K": 52, "600 K": 66, "900 K": 62}, "undoped_seebeck_coefficient_by_axis_microvolt_per_K": {"a": {"300 K": 0, "600 K": 0, "900 K": -2}, "c": {"300 K": -39, "600 K": -66, "900 K": -84}}, "undoped_conductivity_over_relaxation_time_1e18_per_ohm_m_s": {"300 K": 85, "600 K": 87, "900 K": 89}, "undoped_conductivity_over_relaxation_time_by_axis_1e18_per_ohm_m_s": {"a": {"300 K": 98, "600 K": 100, "900 K": 100}, "c": {"300 K": 59, "600 K": 60, "900 K": 62}}, "undoped_carriers_of_each_sign_per_cm3": {"300 K": 4.3e+20, "600 K": 4.6e+20, "900 K": 5.1e+20}, "fermi_level_below_the_valence_band_top_eV": {"300 K": [1.09, 1.09, 1.11, 1.45], "600 K": [1.11, 1.11, 1.13, 1.44], "900 K": [1.14, 1.15, 1.16, 1.43]}, "conductivity_mass_in_electron_masses": {"300 K": [0.19, 0.19, 0.2, 0.35], "600 K": [0.2, 0.2, 0.2, 0.35], "900 K": [0.22, 0.22, 0.22, 0.35]}, "seebeck_mass_in_electron_masses": {"300 K": [0.21, 0.21, 0.21, null], "600 K": [0.19, 0.19, 0.19, 0.13], "900 K": [0.18, 0.18, 0.18, 0.23]}, "highest_power_factor_over_relaxation_time_1e10_W_per_m_K2_s": {"300 K": 0.0052, "600 K": 0.26, "900 K": 1.6}, "doping_at_that_power_factor_per_cm3": {"300 K": 5e+20, "600 K": 1e+21, "900 K": 1e+21}, "seebeck_coefficient_at_that_power_factor_microvolt_per_K": {"300 K": 1, "600 K": 6, "900 K": 13}, "overlap_of_these_bands_eV": 1.4}, "structure": {"cell": {"a": 4.282, "c": 7.175}, "sites": [["Lu", "1a", 0, 0, 0], ["Lu", "1b", 0, 0, 0.5], ["Au", "2h", "1/3", "2/3", 0.2181], ["Si", "2i", "2/3", "1/3", 0.2882]], "relaxed_in": "r²SCAN", "starting_structure": "a measured one from the Crystallography Open Database"}, "ground_state": {"method": "r²SCAN", "program": "dft", "energy_above_hull_meV_per_atom": 0, "magnetic_order": "none"}, "notes_on_the_results": {"notes": ["The bands are r²SCAN's, corrected by a fit to HSE06's own levels at 50 k-points. Near the edges the fit misses a point that is left out of it by about 11 meV, on average.", "The bands have an overlap of 1.40 eV, against an overlap of 1.25 eV in r²SCAN with spin–orbit coupling. A narrow gap or an overlap can change much with the method, and these results with it. HSE06 was made self-consistent on a thin k-mesh, which can widen a narrow gap by about 0.05 eV.", "Within 0.3 eV of their top, the valence bands have maxima at a point near k = (0.02, 0, 0) (one valley). Here k is in the reciprocal axes of the conventional cell. Valleys with a barrier of under 15 meV between them count as one.", "BoltzTraP2 interpolated the bands from 747 k-points that symmetry leaves distinct, and misses further points in and around the overlap by about 4 meV.", "If the real crystal has a gap, even HSE06 may leave it too narrow or closed, since the structure was relaxed without one, which can move the bonds that set it.", "The undoped crystal's own electrons and holes change the coefficient by 10 μV/K or more up to 10²⁰ per cm³ at 300 K, up to 10²⁰ at 600 K and up to 10²⁰ at 900 K, and the second set's often at heavier doping and lower temperature too. Those values, of which some even have their sign reversed, hang on the overlap, and on giving electrons and holes the same relaxation time.", "The undoped values hang on the overlap, and the coefficient above all on the assumption that electrons and holes have the same relaxation time. At 300, 600 and 900 K the two sets disagree even in its sign, so the bands alone don't settle it.", "The highest power factor is sought among the dopings of 10¹⁷ to 10²¹ per cm³ that give the coefficient the carriers' own sign, and leave the Fermi level within 0.5 eV of the overlap. At 600 and 900 K it is still rising at one of those limits. At 300, 600 and 900 K its coefficient is under 100 μV/K in size, so the carriers' own conduction of heat would leave a poor thermoelectric."]}, "run_times": {"this_property": ["r²SCAN+SOC single point with band energies, 10 runs (6 atoms, 600 k-points): from 15 s (bands at 8 k-points) to 65 s (bands at 122 k-points) on 16 vCPUs (Intel Xeon), summing to 5.8 min.", "Gaussian-process model of a hybrid's correction to the bands, 4 runs: 1 to 2 s each on 4 vCPUs (AMD EPYC), summing to 7 s.", "HSE06+SOC single point with band energies, 3 runs (6 atoms, 48 k-points, light settings): from 1.8 min to 3.5 min (both of those: bands at 12 k-points) on 16 vCPUs (Intel Xeon), summing to 8.0 min.", "BoltzTraP2, band interpolation and Boltzmann transport (6 atoms, 20 bands, 747 irreducible k-points): 79 s on 4 vCPUs (AMD EPYC).", "BoltzTraP2, band interpolation and search for valleys (6 atoms, 20 bands, 747 irreducible k-points): 56 s on 4 vCPUs (AMD EPYC).", "Together these used 3.8 vCPU-hours."]}}